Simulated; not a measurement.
{"formula": "Ta2AlC", "space_group": "P6_3/mmc", "property": "phonon-limited electrical resistivity", "method": {"name": "Harmonic phonons and their coupling to the electrons by linear response in PBEsol, with spin–orbit coupling, and then the Boltzmann equation, whose result our own script scales to the converged plasma energy", "program": "dft", "known_error": "In our tests on 16 heavy metals it gave 0.6 to 1.3 times the measured resistivities, and typically 0.85 times."}, "notes": ["The mesh of phonons stands for a supercell 12 Å wide. The electrons' smearing of 0.4 eV, with which the phonons were calculated, can hide a weak charge-density wave. For the sums over the Fermi surface, the phonons and their coupling were interpolated onto a much denser mesh.", "The resistivity that is given without an axis is the inverse of the conductivity's mean over directions, the mean free path is a mean too, and the plasma energy a root mean square.", "In our tests on 19 superconductors, which were without spin–orbit coupling, λ in PBEsol missed the value inferred from experiment by a factor of 1.4 on average.", "It's in PBEsol since the DFT code's linear response in r²SCAN doesn't take spin–orbit coupling."], "caution": "Some of these results are doubtful; see the notes after them.", "structure": {"cell": {"a": 3.075, "c": 13.932}, "sites": [["Ta", "4f", "1/3", "2/3", 0.5904], ["Al", "2c", "1/3", "2/3", 0.25], ["C", "2a", 0, 0, 0]], "relaxed_in": "r²SCAN", "starting_structure": "a calculated one from the Materials Project"}, "values": {"resistivity_300K_microohm_cm": 16, "resistivity_by_axis_300K_microohm_cm": {"a": 11, "c": 72}, "resistivity_rise_300K_percent_per_K": 0.41, "resistivity_77K_microohm_cm": 2.0, "resistivity_of_8nm_wire_along_best_of_three_axes_300K_microohm_cm": 19, "current_weighted_mean_free_path_300K_nm": 9.3, "drude_lifetime_300K_fs": 14, "electronic_thermal_conductivity_by_wiedemann_franz_300K_W_per_m_K": 47, "plasma_energy_eV": 4.8, "plasma_energy_by_axis_eV": {"a": 5.6, "c": 2.2}, "root_mean_square_fermi_speed_1e6_m_per_s": 0.57, "states_of_both_spins_at_fermi_level_per_eV_per_atom": 0.38, "electron_phonon_coupling_lambda": 0.33, "transport_electron_phonon_coupling": 0.34, "phonon_energy_below_which_half_of_the_transport_coupling_lies_meV": 19, "phonon_energy_below_which_half_of_the_resistivity_at_77K_lies_meV": 17}, "measured": ["Measured: resistivity 23 μΩ cm (273 K).", "Measured: resistivity 25.6 μΩ cm (ceramic)."], "ground_state": {"method": "r²SCAN", "program": "dft", "energy_above_hull_meV_per_atom": 5, "magnetic_order": "none"}, "notes_on_the_results": {"notes": ["The values aren't for the structure given, but for the one to which it relaxes again in PBEsol without spin–orbit coupling, where its volume is 1.0% smaller.", "The density of states is averaged over much less than 0.1 eV, and a mean over that range differs from it.", "In μΩ cm, the resistivity is 1207 times the transport coupling, λ_tr, over the square of the plasma energy in eV, times 0.86 for how fully 300 K excites the phonons, and times 1.02 for the rest: the current favours the states that scatter least, and the bands change within kT of the Fermi level. The rise with temperature and the value at 77 K are by Ziman's formula, which at 77 K lay 10 to 80% above the full Boltzmann equation in our tests.", "The wire is a square one along a, the best of three directions at right angles, whose walls scatter every electron diffusely. Wires in other directions may differ: in our two tests on cubic metals, they gave up to 7% more in NiAl, and about twice as much in ReO₃.", "The mean free path isn't scaled to the converged plasma energy, and its convergence with the mesh for the Fermi surface wasn't checked. With an eighth of the points on the mesh for the Fermi surface, the resistivity comes out 2% higher, and the wire's differs by 1%. The full mesh's density of states is within 3% of the converged one. The phonons' own mesh wasn't refined. At q = (0, 0, 0.5) and q = (0.5, 0, 0.5) in the reciprocal axes of the cell that is given, where a distortion would double the primitive cell, the phonons are merely interpolated, so an instability there could be missed."]}, "run_times": {"this_property": ["PBEsol single point, 2 runs (8 atoms): 4 s (128 k-points) and 8 s (1,024 k-points) on 4 vCPUs (AMD EPYC).", "PBEsol relaxation, 2 runs (8 atoms): 9 s (432 k-points, 6 steps) and 13 s (1,024 k-points, 4 steps) on 4 vCPUs (AMD EPYC).", "PBEsol+SOC DFPT electron–phonon coupling with its ground state, Boltzmann resistivity and Eliashberg equations (8 atoms, 432 k-points, 16-point q-mesh, 8,192-point fine k- and q-mesh): 75 min on 60 vCPUs (Intel Xeon).", "Together these used 75 vCPU-hours."]}}